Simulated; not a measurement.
{"formula": "WCr4Ir", "space_group": "F-43m", "property": "magnetic ground state among collinear orders", "method": {"name": "r²SCAN", "program": "dft", "known_error": "On metals of V to Ni other than oxides and halides in our tests, it told rightly whether a magnet has a net moment or is an antiferromagnet in 82 of 96, made strong magnets' net moments 14% too large on average, and gave moments to 13 of 22 that have no magnetic order. Its competing phases and elements may have used any of our builds. Put on one zero, their energies agreed within 0.13 meV per atom in nine of ten, but about one magnetic run in fifty ended in another state."}, "notes": ["The moments are spins alone, and a site's is that within a sphere whose radius is about 0.4 of its atom's shortest bond.", "The values with spin–orbit coupling rest on a further run, with no atom moved and the spins started along c. All the others leave it out.", "r²SCAN puts the magnetic metals Cr, Fe and Co too low in energy beside many of their compounds, so one that has been made can seem unstable, most of all where that element is among its competing phases.", "Plain r²SCAN's moments in the antiferromagnetic metals that we tested were about right where the measured ones are large, but 1 to 2 μB too high where those are about 2 μB or less. Plain r²SCAN also gives moments, small or large, to many metals that have no magnetic order."], "caution": "Some of these results are doubtful; see the notes after them.", "values": {"magnetic_order": "antiferromagnetic", "kind_of_order_is_decided_in_this_method": false, "net_moment_μB_per_formula_unit": 0.0, "site_moments_μB": {"Cr": [0.3, -0.3]}, "with_spin_orbit": {"sizes_of_spin_moments_μB": {"Cr": 0.31}}, "without_it_on_the_same_k_points": {"sizes_of_spin_moments_μB": {"Cr": 0.36}}}, "structure": {"cell": {"a": 6.694}, "sites": [["W", "4a", 0, 0, 0], ["Cr", "16e", 0.6265, 0.6265, 0.6265], ["Ir", "4c", 0.25, 0.25, 0.25]], "relaxed_in": "r²SCAN", "starting_structure": "a calculated one from the Alexandria database"}, "ground_state": {"method": "r²SCAN", "program": "dft", "energy_above_hull_meV_per_atom": 259}, "notes_on_the_results": {"notes": ["The magnetic order is undecided, since the lowest states are too close to rank with confidence. The values are for one of them. Spins are opposed in 2/3 of the Cr–Cr pairs at 2.34 Å and in 2/3 at 2.40 Å. The spins form alternating (100) layers, 1.7 Å apart. DFT often gives a metal weak moments that the real one lacks, so this one's may not be real.", "This is the lowest state found from 14 collinear starts. With the two compared states relaxed and with the full k-points, this state lies 0.8 meV per Cr below the state whose large Cr spins are parallel.", "In its magnetic order, a distortion strains the crystal by up to 0.3%, which is averaged out in the structure that is given."]}}